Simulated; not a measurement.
{"film": "amorphous In–Ga–Zn oxide (In:Ga:Zn = 2:3:1)", "defect": "one added F", "series": "Added F atoms in amorphous In–Ga–Zn oxide (In:Ga:Zn = 2:3:1), from site to site", "method": "Plane-wave PAW DFT in our DFT code, at the one k-point (¼, ¼, ¼) and at the film's own fixed lattice. r²SCAN found the structures, with the middle of a smooth cutoff at 330 eV in the searches and then at 540 eV. HSE06, DD-PBE0 and HISS are single points at those structures, at 510 eV. DD-PBE0 has 1/ε∞ = 0.282 of exact exchange, by the film's calculated ε∞, and HISS is a double range-separated hybrid. An even number of electrons was relaxed without spin, and then tested for a lower magnetic state in r²SCAN, but not in the hybrids. \"HSE06, relaxed\" is no single point, but has each structure converged again in HSE06. At each charge DFT relaxed starting structures about the site. Where a first round of those gave a form of the wanted sort, with an even number of electrons, a learned potential proposed more. The lowest form of that sort was taken, which needn't be the lowest in the cell. Where hops were searched, it then settled, step by step, into any lower minimum that it reaches with its charge kept, either over less than 0.2 eV or, if that minimum is no hop away, by a way no higher than its lowest hop. The film wasn't annealed about it. Only the ion F⁻ was searched, between the film's atoms or in the place of an O that it pushes out. The first starts lay within about 3.5 Å of the chosen O, and were followed wherever they relaxed to. A formation energy has the Fermi level at the same method's conduction edge, counts F from ½F₂ at rest, and has Kumagai and Oba's correction for a charge's images. The edges are from a 2×2×2 mesh through Γ. Electrons that spread over more than a quarter of the atoms are the band's, and give no value. Atoms' charges and spins, lengths and harmonic wavenumbers are r²SCAN's, the last with all but the defect's own atoms held. A free energy adds the ideal gases, those atoms' modes and an O₂'s spin states, less the chosen O's three modes for each O of the film that those atoms include or replace, and no other change in the film's vibrations or edges. To see whether the glass itself had relaxed, each of r²SCAN's forms was undone and relaxed, which can miss a gain. A form one hop away wasn't, and may include one. It's the end of a hop that was recorded, and others may end lower. In, Ga and Zn count as bonded to O, F or N within 2.65, 2.35 and 2.5 Å, and to Cl within 0.35 more. Two anions are bonded within 2.1 Å, or 2.3 with Cl. A metal's count of O leaves out an added O₂. Its bond to O is broken or made if it passes that length by 0.15 Å on both sides. Coordinates are in Å from the middle of the defect's anions, or from the O that has most of a lone hole, as are a form's distances to the chosen site and to other forms. The film's change leaves out any atom that is added or taken out, with its bonds.", "film's_making": "The film is modelled by 8 cubic, periodic and stoichiometric cells of 174 atoms, with no surface and no hydrogen of their own. A learned potential cooled each from a melt, at 10 K/ps from 1,900 to 700 K, at no pressure. r²SCAN relaxed the cells to zero pressure, though a cube keeps a shear stress of about 1 GPa, and aged them: it put a vacancy (neutral, and +2) or a proton at each O, or a hydride beside each metal atom, relaxed, undid that and relaxed again, and kept any form that was over 0.04 eV lower with no O–O or metal–metal bond. A wider search can still find lower ones. A sputtered or ALD film isn't made so, and its structure may differ.", "known_errors": "At 30 sites of ten such defects in three compositions, r²SCAN's search was repeated with up to twice the starts and other random shakes. Of their 55 forms, 51 kept their energy within 0.05 eV. The other four differed by 0.3 to 0.5 eV (20 to 35% of r²SCAN's mean gap), two each way, so a search can miss a lower form. In cells four times as large, relaxed again in r²SCAN at the lower cutoff and with no new search, 55 formation energies moved by 0.13 eV, and 39 levels by 0.12 (root mean squares; both about 9% of that gap). Those of charged added O, of two holes and of two trapped electrons moved by up to 0.5. At the same structures, 16 r²SCAN levels differed in VASP by 0.04 eV, and 47 formation energies by 0.08 (root mean squares; 3 and 6% of that gap).", "lab_check": "No energy or level of this defect in an amorphous film was compared with a measurement, so those and their trends with composition are unchecked. In crystals, the enthalpies of making ZnF₂ and GaF₃ from their metals' oxides and F₂, with O₂ given off, were compared with measured ones, at 298 K and with r²SCAN's harmonic modes. HSE06's were 2.5% off (0.05 eV for each F; a root mean square), within our bar of 0.2 eV, r²SCAN's and DD-PBE0's 3%, and HISS's 6%. HSE06's gap of amorphous InGaZnO₄ is 21% under measured ones, and DD-PBE0's and HISS's are 8 to 9% over.", "cell": {"atoms": "In24 Ga36 Zn12 O102", "side_Å": 12.98, "film's_density_g/cm³": 5.81}, "site": "cell 2, site 158, an O that was chosen at random, apart from its cell's others", "cell's_gap_eV": {"r²SCAN": 1.59, "HSE06": 2.67, "DD-PBE0": 3.68, "HISS": 3.64, "HSE06, relaxed": 2.68}, "calculated_static_permittivity_in_the_correction": 12.9, "charges": [{"charge": "−1", "starting_structures": "45", "it_is": "a fluoride ion", "its_anions": [{"atom": "F", "its_metals_(and_how_many_O_each_has)": "In at 2.09 Å (5 O), In at 2.23 Å (5 O)", "Bader_charge_e": -0.79}], "from_the_chosen_site_Å": 3.27, "film's_change": {"furthest_move": "O by 0.61 Å", "move_over_0.5_Å": "1 O"}, "atoms_within_3.5_Å_xyz": "F 0.00 0.00 0.00; In -1.32 0.26 -1.59; In 1.09 -1.45 1.30; O -2.58 -0.79 -0.14; O 0.07 -0.33 2.70; O 2.13 1.31 -1.06; O 0.06 -2.72 -0.25; In -1.83 0.27 2.31; O 2.83 -1.08 0.24; Ga 0.61 -2.45 -2.02; O -2.02 2.12 1.39; O -0.72 -1.47 -2.88; O -0.20 1.64 -2.87; O -2.13 2.25 -1.35; O 1.96 -1.28 -2.44", "its_own_atoms'_wavenumbers_cm⁻¹": [418, 239, 170], "formation_energy_eV": {"r²SCAN": -3.49, "HSE06": -3.47, "DD-PBE0": -3.96, "HISS": -4.17, "HSE06, relaxed": -3.5}, "of_which_the_images'_correction_in_r²SCAN_eV": 0.12, "to_add_for_a_free_energy_eV": {"against": "1 bar of F₂", "100 °C": 0.32, "250 °C": 0.44}}], "note_on_the_runs": "A run of rough relaxations has up to four, with the time of all and the steps of the longest.", "run_times": ["rough r²SCAN relaxations of a search, in our DFT code, 14 runs (174 to 175 atoms): 63 to 1,549 s each on 4 vCPUs (AMD EPYC, Intel Xeon).", "relaxations with a learned potential, and not DFT (175 atoms): 8 s on one shared H100.", "r²SCAN relaxation and single point, in our DFT code, 2 runs (174 to 175 atoms): 186 to 306 s each on 8 vCPUs (AMD EPYC, Intel Xeon).", "single points in HSE06, DD-PBE0, HISS, with the search for lower states, in our DFT code (175 atoms): 56 s on one H100.", "HSE06 relaxation and single point, in our DFT code (175 atoms): 23 s on one H100.", "r²SCAN force constants by finite differences, in our DFT code, 2 runs (174 to 175 atoms): 328 to 455 s each on 8 vCPUs (Intel Xeon).", "the molecule F₂ in each method, with its modes, in our DFT code (2 atoms): 118 s on 8 vCPUs (AMD EPYC).", "single points in HSE06, DD-PBE0, HISS, with the search for lower states, in our DFT code (174 atoms): 1,868 s on 16 vCPUs (Intel Xeon).", "HSE06 relaxation and single point, in our DFT code (174 atoms): 1,232 s on 16 vCPUs (Intel Xeon).", "single points in r²SCAN, HSE06, DD-PBE0, HISS, with the search for lower states, in our DFT code (174 atoms): 2,889 s on 32 vCPUs (AMD EPYC).", "single points in HSE06, with the search for lower states, in our DFT code (174 atoms): 39 s on one H100."]}